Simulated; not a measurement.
{"formula": "Mg2In3Bi", "space_group": "P-1", "property": "orbital make-up of the electronic states", "method": {"name": "r²SCAN, with Löwdin's projections of the states", "program": "our DFT code", "known_error": "In our tests on 61 crystals, our DFT code and VASP agreed within 0.05 eV on a centre and 1 point on a share nine times in ten, but another choice of orbitals often changes a share by 10 to 60% of itself, and typically moves a centre by 0.1 eV, or by 0.3 for an early metal's d and 0.7 for a metal's p."}, "notes": ["Our DFT code projects the states on free atoms' orbitals, made orthogonal by Löwdin's method, and our own script averages over energy, so counts and shares are approximate.", "A shell's centre is the mean energy of the middle 80% of its filled states, over all its element's atoms, and its marks are the means around their 10% and 90% points. Its count includes its share of the bonds, so a formally empty shell has one too.", "Energies are from the Fermi level, and states are counted down to −17 eV. A shell may have gaps between its marks, so its centre is a mean and needn't be a level. Weight in a distant band can pull a mark far out, and the centre too.", "Densities of states are of both spins, and are converged to about 5%, except beside narrow peaks and in dips. Those at the Fermi level are averaged over about 0.1 eV, so beside a steep edge they take in its tail.", "The rest of the states lies in shells that aren't named, such as most elements' outer s, or in no orbital, as between the atoms. Most metals' empty p shells aren't projected on, so their neighbours' counts and shares take in part of that weight.", "These states are calculated without spin–orbit coupling, which would split Bi 6p and In 5p."], "caution": "The crystal's structure or ground state is in some doubt; see the notes after the results.", "values": {"filled_shells": {"In 5s": {"electrons_per_atom": 1.3, "centre_eV": -5.05, "lower_mark_eV": -8.2, "upper_mark_eV": -1.4}, "In 5p": {"electrons_per_atom": 2.1, "centre_eV": -3.07, "lower_mark_eV": null, "upper_mark_eV": -0.5}, "Bi 6s": {"electrons_per_atom": 1.9, "centre_eV": -11.14, "lower_mark_eV": -11.8, "upper_mark_eV": -7.3}, "Bi 6p": {"electrons_per_atom": 4.3, "centre_eV": -2.64, "lower_mark_eV": -4.9, "upper_mark_eV": -0.8}}, "states_at_the_fermi_level_per_eV_per_atom": 0.35, "mean_states_per_eV_per_atom_in_ranges_from_the_fermi_level": {"−1.5 to 0 eV": 0.43, "−0.3 to 0 eV": 0.34, "0 to 0.3 eV": 0.32, "0 to 1.5 eV": 0.38}, "shares_at_the_fermi_level_percent": {"In 5p": 54, "Bi 6p": 17, "In 5s": 15, "Bi 6s": 1, "the rest": 13}, "states_at_the_fermi_level_per_eV_per_atom_of_its_element": {"In 5s": 0.1, "In 5p": 0.38, "Bi 6s": 0.021, "Bi 6p": 0.36}}, "structure": {"cell": {"a": 4.645, "b": 6.404, "c": 10.984, "alpha": 76.51, "beta": 84.41, "gamma": 80.91}, "sites": [["Mg", "2i", 0.1716, 0.2739, 0.1022], ["Mg", "2i", 0.2762, 0.0794, 0.8085], ["In", "2i", 0.1902, 0.998, 0.3741], ["In", "2i", 0.2539, 0.3336, 0.5412], ["In", "2i", 0.6204, 0.3583, 0.2941], ["Bi", "2i", 0.28, 0.7307, 0.0785]], "relaxed_in": "r²SCAN", "starting_structure": "a calculated one from the Alexandria database"}, "ground_state": {"method": "r²SCAN", "program": "our DFT code", "energy_above_hull_meV_per_atom": 60, "magnetic_order": "none"}, "notes_on_the_results": {"notes": ["Part of In 5p lies far down, among the s bands, which pull its lower mark down to −7.3 eV, so that isn't given as a value.", "Within 1.5 eV of the Fermi level the density of states, per eV and atom and averaged over about 0.1 eV, is highest (0.49) at −1.40 eV. Within 1.5 eV of the Fermi level it is lowest (0.30) at +0.25 eV.", "The remaining notes are on the crystal's structure and ground state.", "The crystal's relaxation moved far from the starting structure."]}, "run_times": {"this_property": ["Our DFT code, r²SCAN single point with density of states (12 atoms, 192 k-points, 1,078-point k-mesh for the density of states): 87 s on 16 vCPUs (AMD EPYC)."]}}